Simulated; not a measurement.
{"formula": "CsBaPaO4", "space_group": "I4mm", "property": "refractive index and optical absorption", "method": {"name": "r²SCAN with spin–orbit coupling, by independent particles, with the shift that would give HSE06's gap without the coupling, and without excitons, local fields or phonons", "program": "dft", "known_error": "In our tests it missed 15 measured gaps of compounds of Tl, Pb or Bi by 0.4 eV on average, mostly too low, and eight refractive indices were 4% too high."}, "notes": ["Each transition is smeared by 0.1 eV, which limits how well an onset is placed.", "r²SCAN misplaces the f levels of Pa, so the transitions from or to them are unreliable.", "The remaining notes are on the crystal's structure and ground state.", "Few compounds of Pa have been made, so a missing competing phase is likelier than usual.", "Where empty 5f levels set the gap, that in r²SCAN can be far narrower than a hybrid functional's, and we haven't tested it against measurement.", "With spin–orbit coupling a gap in r²SCAN is usually too narrow, so it needn't be nearer the real one than the gap without."], "values": {"refractive_index_at_long_wavelengths": 1.89, "electronic_permittivity": 3.56, "refractive_index_at_589_nm": 1.92, "refractive_index_at_589_nm_by_polarisation": {"across c": 1.89, "along c": 1.97}, "birefringence_at_long_wavelengths": 0.077, "birefringence_at_589_nm": 0.08, "abbe_number": 42, "onset_of_direct_absorption_at_1_per_μm_eV": 5.05, "onset_above_band_gap_eV": 0.4, "onset_of_direct_absorption_at_10_per_μm_eV": 5.94, "direct_absorption_at_589_nm_per_μm": 0, "efficiency_of_an_ideal_solar_cell_0.5_μm_thick_by_direct_absorption_percent": 0.0}, "structure": {"cell": {"a": 4.473, "c": 13.9}, "sites": [["Cs", "2a", 0, 0, 0], ["Ba", "2a", 0, 0, 0.3002], ["Pa", "2a", 0, 0, 0.65], ["O", "2a", 0, 0, 0.5], ["O", "2a", 0, 0, 0.7994], ["O", "4b", 0, 0.5, 0.1669]], "relaxed_in": "r²SCAN", "starting_structure": "a calculated one from the Alexandria database"}, "ground_state": {"method": "r²SCAN", "program": "dft", "energy_above_hull_meV_per_atom": 39, "magnetic_order": "none"}, "notes_on_the_results": {"notes": ["Every transition is moved up by 1.51 eV, which without the coupling would make the least direct gap 5.05 eV, as in HSE06. The coupling narrows r²SCAN's least direct gap by 0.35 eV, to 3.19 eV, which the shift makes 4.70 eV. It narrows r²SCAN's band gap by 0.40 eV, and the same change turns the 5.05 eV in HSE06 into 4.65 eV.", "Direct absorption that is under 1 per μm, but can still matter in a thick piece, begins at the least direct gap of 4.70 eV.", "The polarisations' onsets lie close together: their spread, from where one reaches 1 per μm to where all do, is 0.04 eV.", "Up to 12 eV, the mean ε₂, smoothed by 0.1 eV, has peaks of 4.6 at 8.0 eV and 5.3 at 9.2 eV.", "Without the coupling, by the same functional and shift, absorption would reach 1 per μm at 5.33 eV, which is 0.28 eV above its band gap of 5.05 eV; the spread between polarisations would be 0.31 eV; the index at 589 nm would be 1.92; the Abbe number would be 41.6; a film's efficiency would be 0.0%."]}, "run_times": {"this_property": ["HSE06 single point with band energies (7 atoms, 75 k-points, bands at 5 k-points): 64 s on 16 vCPUs (Intel Xeon).", "r²SCAN+SOC single point with band energies (7 atoms, 75 k-points, with a search for the band edges over many further k-points): 23 s on 16 vCPUs (AMD EPYC).", "r²SCAN+SOC single point with independent-particle optics (7 atoms, 147 k-points, 18,375-point k-mesh for the optics, 90 empty bands): 12 min on 32 vCPUs (AMD EPYC).", "r²SCAN single point with independent-particle optics (7 atoms, 147 k-points, 18,375-point k-mesh for the optics, 73 bands): 1.7 min on 16 vCPUs (Intel Xeon).", "r²SCAN single point with independent-particle optics (7 atoms, 147 k-points, 73 bands, k·p interpolation between the k-points): 21 s on 4 vCPUs (AMD EPYC).", "Together these used 7.2 vCPU-hours."]}}